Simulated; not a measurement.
{"title": "Diffusion of Ti through HfN, by Hf vacancies", "series": ["Guests in HfN, on the Hf site", "Ti in conducting nitrides, on a metal's site"], "method": "Plane-wave PAW DFT in our DFT code, in a neutral periodic cell of the ideal crystal, of fixed size, at 0 K, with no zero-point energy or spin–orbit coupling. The learned potential PET-OMat-S 1.0 proposed starting structures, and gives none of the values. r²SCAN relaxed them with quicker settings: a 2×2×2 k-mesh, a smearing of 0.2 eV, coarser grids, larger cores for a host's late metals, and plane waves that fade out around 390 eV. r²SCAN's energies are single points at those structures, on a 6×6×6 mesh (interpolated from a coarser one) with that cutoff at 510 eV and a search for lower electronic and magnetic states, and are extrapolated from a smearing of 0.1 eV to none. PBEsol, RPBE and optB86b-vdW gave single points on the coarse mesh, with spin only where r²SCAN has moments and with those structures stretched to each one's own lattice, and take r²SCAN's correction for the mesh. HSE06 did likewise at r²SCAN's lattice, for r²SCAN's lowest form and highest saddle alone, though a hybrid on so coarse a mesh is unreliable in a conductor.", "search": "The potential found 3 forms and tried 25 paths between them. r²SCAN then made 4 relaxations, screened the saddles that could matter by single points, and made 2 climbing-image elastic bands, from bent starts. No saddle's vibrations were calculated. The search allows one vacancy, within 5.8 Å of the guest, and at most one host atom on a wrong site, so it leaves out clusters of vacancies. This is diffusion through the perfect lattice, while in a real film grain boundaries are often much faster.", "definitions": "The migration barrier is the highest saddle of the lowest path found on which the guest can travel without end, over the defect's lowest form. The pair has to travel as a whole, so the vacancy must also get round the guest, or leave it and come back. A binding energy is positive where the two attract. The activation energies are the highest saddle over the lone guest on its site, with and without the cost of making the vacancy, and hold at low temperature while few guests are paired. But where a vacancy costs less than the binding energy, most guests on these sites are paired in equilibrium, so the one with equilibrium vacancies counts from the pair, and equals the migration barrier. Clusters aren't allowed for. A guest that prefers another sort of site has to pay that difference too. A removed host atom goes to a reservoir at either of two limits. Each is where the host meets that pure element (hexagonal close-packed Hf; N₂ gas) or, if that comes first, where the other element's vacancies cost nothing. Each method has its own limits, which are named as in r²SCAN. These are outer bounds, which ignore antisites, the host's other compounds and any that the guest would form. A relaxation volume is by how much the defect would swell a free crystal, and directions are on the conventional cell's three axes.", "known_errors": "Against measurements, the main method's activation energies with equilibrium vacancies, taken at a pure element's chemical potential or midway between the two and not at these records' narrower limits, were 51% off on average (2.25 eV, and at worst 101% too high, for Mo in MoSi₂) for 10 cases in TiC, ZrC, NbC, NiAl, MoSi₂, TiSi₂, CoSi₂ and TiN, and 9 were too high. That misses our mark for the values. The other functionals erred alike. The cell's size and the search's limits explain a part. The rest, which wasn't tested, is probably that real samples are off stoichiometry, and diffuse by clusters of defects or along boundaries. So diffusion in a real film may be many decades faster. The barrier wasn't checked apart from the other terms. In tests, a final mesh 1.6 times as dense moved 9 barriers by 0.01 eV on average (0.4% of their size, and 0.03 eV at most), and 21 vacancies' formation energies by 0.03 eV on average (1.4% of their size, and 0.13 eV at most). Cells of twice the size moved 14 barriers by 0.09 eV on average (3.0% of their size, and 0.39 eV at most), and 12 vacancies' formation energies by 0.07 eV on average (2.3% of their size, and 0.29 eV at most). VASP in our DFT code's place moved 7 barriers by 0.01 eV on average (0.3% of their size, and 0.02 eV at most), and 4 vacancies' formation energies by 0.01 eV on average (0.3% of their size, and 0.02 eV at most). The search can miss a lower path or form. Of 53 routes that a test searched again, twice as hard and with other potentials, 4 ended with a saddle or a resting form over 0.1 eV lower, and 2 with one that much higher, by up to 23% of the barrier. Binding energies are less sure in proportion. The denser mesh moved 7 of them by 0.03 eV on average (9% of their size, and 0.06 eV at most), and the larger cells moved 10 by 0.04 eV (10%, and 0.14 eV at most).", "host": {"name": "HfN", "structure": "rock salt", "space_group": "Fm-3m (225)", "r²SCAN lattice constants, Å": [4.526, 4.526, 4.526], "r²SCAN bulk modulus, GPa": 282, "supercell": "128 sites, at least 12.8 Å from their images", "formation energy, eV per atom": {"r²SCAN": -1.88, "PBEsol": -1.88, "RPBE": -1.46, "optB86b-vdW": -1.88}, "r²SCAN mean Bader charges, e": {"Hf": 2.02, "N": -2.02}, "r²SCAN chemical potentials, in eV from the pure elements'": {"Hf-rich (where N vacancies cost nothing)": {"Hf": -0.43, "N": -3.33}, "N-rich (where Hf vacancies cost nothing)": {"Hf": -1.31, "N": -2.44}}}, "values": {"migration barrier, eV": {"r²SCAN": 4.15, "PBEsol": 4.35, "RPBE": 3.85, "optB86b-vdW": 4.22, "HSE06": 4.23}, "vacancy's formation energy, eV": {"against pure Hf": {"r²SCAN": 1.31, "PBEsol": 2.24, "RPBE": 1.14, "optB86b-vdW": 1.97}, "Hf-rich (where N vacancies cost nothing)": {"r²SCAN": 0.89, "PBEsol": 1.9, "RPBE": 0.77, "optB86b-vdW": 1.66}, "N-rich (where Hf vacancies cost nothing)": {"r²SCAN": 0.0, "PBEsol": 0.0, "RPBE": 0.0, "optB86b-vdW": 0.0}}, "activation energy with equilibrium vacancies, eV": {"Hf-rich (where N vacancies cost nothing)": {"r²SCAN": 5.0, "PBEsol": 6.2, "RPBE": 4.58, "optB86b-vdW": 5.84}, "N-rich (where Hf vacancies cost nothing)": {"r²SCAN": 4.15, "PBEsol": 4.35, "RPBE": 3.85, "optB86b-vdW": 4.22}}, "binding energy of the lowest pair, eV": {"r²SCAN": 0.03, "PBEsol": 0.05, "RPBE": 0.03, "optB86b-vdW": 0.04}, "activation energy at a fixed concentration of vacancies, eV": {"r²SCAN": 4.12, "PBEsol": 4.3, "RPBE": 3.82, "optB86b-vdW": 4.18}, "r²SCAN binding energy of a pair 5.54 Å apart, eV": -0.05, "the path's highest hop that moves the guest": {"in which": "the guest moves 3.03 Å", "its top over the lowest pair, eV": {"r²SCAN": 3.61, "PBEsol": 3.83, "RPBE": 3.39, "optB86b-vdW": 3.73}}, "directions": "That barrier is for travel in all three dimensions.", "agreement": "r²SCAN, PBEsol, RPBE and optB86b-vdW put the migration barrier from 3.85 to 4.35 eV, a spread of 12% of r²SCAN's value."}, "rates": {"about": "Each is log₁₀ of a rate in s⁻¹, as ν exp(−E/kT) with that functional's energy. ν is 3.5 THz, the frequency in a sine-shaped well of the limiting hop's r²SCAN height, length and mass. That leaves out the entropy and the number of equivalent hops, which can add two or more decades, and an error of 0.1 eV is 0.75 decades at 400 °C.", "one pair's passages over the highest saddle": {"100 °C": {"r²SCAN": -43.5, "PBEsol": -46.2, "RPBE": -39.4, "optB86b-vdW": -44.5}, "400 °C": {"r²SCAN": -18.5, "PBEsol": -20.0, "RPBE": -16.3, "optB86b-vdW": -19.1}, "800 °C": {"r²SCAN": -6.9, "PBEsol": -7.9, "RPBE": -5.5, "optB86b-vdW": -7.3}}}, "the lowest form, in r²SCAN": {"form": "The guest is on a site of Hf, 0.08 Å from its centre. Empty site: Hf (4.6 Å from the guest).", "guest's nearest atoms' distances, Å": {"N": [2.19, 2.23, 2.24, 2.24, 2.25, 2.25]}, "guest's Bader charge, e": 1.66, "guest's Bader volume, Å³": 8.9, "guest's moment, μB": 0.0, "relaxation volume, Å³": -6.2, "atoms around the guest (x y z from it, Å)": "N -2.19 0.01 0.01; N 2.23 0.00 0.00; N 0.10 0.01 -2.24; N 0.10 -2.24 0.00; N 0.10 0.01 2.25; N 0.10 2.25 0.01; Hf -2.15 -2.24 0.00; Hf -2.15 0.00 -2.24; Hf -2.16 0.00 2.25; Hf -2.16 2.25 0.00; Hf 0.08 -2.23 -2.23; Hf 0.08 2.24 -2.23; Hf 0.08 -2.23 2.24; Hf 0.08 2.24 2.24; Hf 2.37 0.01 -2.19; Hf 2.38 -2.18 0.00; Hf 2.38 0.01 2.19; Hf 2.38 2.19 0.00"}, "the highest saddle, in r²SCAN": {"on a hop in which": "an atom of Hf moves 2.99 Å", "that atom's nearest atoms' distances, Å": {"N": [1.97, 2.04, 2.19, 2.19]}, "guest's nearest atoms' distances, Å": {"N": [2.08, 2.13, 2.13, 2.36, 2.36, 2.68], "Hf": [2.62]}, "guest's Bader charge, e": 1.45, "guest's Bader volume, Å³": 9.2, "guest's moment, μB": 0.0, "relaxation volume, Å³": 2.0, "atoms around the guest (x y z from it, Å)": "N 0.17 0.17 -2.07; N -2.10 0.15 0.27; N 0.15 -2.10 0.27; N 0.26 2.32 0.32; N 2.32 0.26 0.32; Hf 1.23 1.23 1.96; N -0.07 -0.07 2.68; Hf -2.09 0.16 -1.99; Hf 0.16 -2.09 -1.99; Hf -2.10 -2.10 0.27; Hf 0.17 2.41 -1.98; Hf 2.41 0.17 -1.98; Hf -2.03 2.39 0.32; Hf 2.39 -2.03 0.32; Hf -2.15 0.19 2.53; Hf 0.19 -2.15 2.53"}, "path": {"about": "Energies here are r²SCAN's with the quicker settings, over form A, which is the lowest with the final ones. These hops can be repeated without end, and each round advances the guest by 1.6 Å along [1 -1 0] on average.", "forms": {"A": {"energy, eV": 0.0, "form": "The guest is on a site of Hf, 0.08 Å from its centre. Empty site: Hf (4.6 Å from the guest)."}, "B": {"energy, eV": 0.2, "form": "The guest is on a site of Hf, 0.08 Å from its centre. Empty site: Hf (3.1 Å from the guest)."}}, "hops": [{"from": "B", "to": "B", "in which": "an atom of Hf moves 2.99 Å", "top, eV": 4.22}, {"from": "B", "to": "B", "in which": "the guest moves 3.03 Å", "top, eV": 3.69}]}, "run_times": ["r²SCAN relaxation of the perfect supercell, in our DFT code (128 atoms): 129 s on 16 vCPUs (AMD EPYC).", "r²SCAN single points at the full cutoff, on the fine mesh with a search for lower electronic states, and on the coarse mesh, in our DFT code (128 atoms): 49 s on one H100.", "single points in PBEsol, RPBE, optB86b-vdW, in our DFT code, 4 runs (127 to 128 atoms): 206 to 9,650 s each on 8 vCPUs (AMD EPYC, Intel Xeon).", "relaxations of a reference crystal or molecule in each functional, in our DFT code, 8 runs (2 atoms): 7 to 22 s each on 8 vCPUs (AMD EPYC).", "a search for forms and paths with the learned potential PET-OMat-S 1.0, which only proposes structures (127 atoms): 394 s on 8 vCPUs (AMD EPYC).", "a stretch of the search for the lowest path, which is many r²SCAN relaxations and elastic bands, in our DFT code, 3 runs (127 atoms): 308 to 4,451 s each on 16 vCPUs (AMD EPYC).", "r²SCAN single points at the full cutoff, on the fine mesh with a search for lower electronic states, and on the coarse mesh, in our DFT code, 6 runs (127 to 128 atoms): 507 to 2,378 s each on 32 vCPUs (AMD EPYC, AMD EPYC 9755, Intel Xeon).", "single points in HSE06, in our DFT code (127 atoms): 94 s on one H100.", "a search for single sites' forms with the learned potential PET-OMat-S 1.0, which only proposes structures, 2 runs (127 to 128 atoms): 71 to 274 s each on 4 vCPUs (AMD EPYC, Intel Xeon).", "r²SCAN relaxations of one site, in our DFT code, 2 runs (127 to 128 atoms): 121 to 553 s each on 8 vCPUs (AMD EPYC)."]}